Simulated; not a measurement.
{"formula": "CrO3", "space_group": "C2/c", "property": "relaxed structure and formation energy", "method": {"name": "r²SCAN+rVV10", "program": "dft", "known_error": "On crystals of molecules or chains in our tests, it missed measured formation enthalpies by 0.07 eV per atom and volumes by 3% on average. Its competing phases and elements may have used one too. Put on one zero, their energies agreed within 0.13 meV per atom in nine of ten, but about one magnetic run in fifty ended in another state."}, "notes": ["A learned potential took the relaxation's first steps, and DFT finished it. No distortion of lower symmetry was looked for, except any that an order of spins or orbitals brings, so the crystal may be unstable against one.", "The hull is built from a list of measured and predicted phases of these elements, in the same method. Most of those were relaxed by a learned potential and then loosely by DFT, which in a few left the potential's cell as it was.", "In our tests the cohesive energies of 22 transition metals missed by 0.4 eV per atom on average, and a compound carries its elements' errors in proportion.", "A label such as O1 counts that element's sites, in the structure's order.", "The formation energy is relative to antiferromagnetic bcc Cr and O₂ molecules.", "In a chromate or an alkali metal's vanadate, the gap in r²SCAN+rVV10 can be too wide, as four were by 15 to 23% in our tests."], "values": {"formation_energy_eV_per_atom": -1.646, "energy_above_hull_meV_per_atom": 55, "cohesive_energy_eV_per_atom": 4.72, "band_gap_eV": 2.56, "gap_is_direct": false, "least_direct_gap_eV": 2.59, "density_g_per_cm3": 2.92, "volume_Å3_per_atom": 14.21, "magnetic_order": "none", "dimensions_of_bonding": 1, "is_polar": false, "nearest_neighbours_Å": {"Cr–O": 1.55}, "neighbours": {"Cr": "4 O (1 at 1.55, 1 at 1.57 and 2 at 1.75 Å) [CrO₄ tetrahedron, uneven bonds]", "O1": "1 Cr at 1.55 Å", "O2": "2 Cr at 1.75 Å (141° apart)", "O3": "1 Cr at 1.57 Å"}, "shortest_distances_of_other_pairs_Å": {"Cr–Cr": 3.3}, "lowest_mixture_of_other_formulas": [{"formula": "CrO2", "space_group": "P4_2/mnm", "share_of_atoms": 0.75, "formation_energy_eV_per_atom": -2.245, "structure_is_from": "the Materials Project"}, {"formula": "O2", "space_group": "C2/m", "share_of_atoms": 0.25, "formation_energy_eV_per_atom": -0.068, "structure_is_from": "the Materials Project"}], "energy_above_that_mixture_meV_per_atom": 55}, "measured": ["Measured on CrO3 (Ama2): cohesive energy 1733.6 kJ/mol (standard enthalpy of atomisation at 298 K).", "Measured on CrO3 (Ama2): cohesive energy 1733.6 kJ/mol, or 4.4919 eV per atom (standard enthalpy of atomisation at 298 K).", "Measured on CrO3 (Ama2): density 2.8 g/cm³.", "Measured on CrO3 (orthorhombic, Ama2): density 2.81 g/cm³.", "Measured on CrO3 (orthorhombic, Ama2): formation enthalpy -584 kJ/mol, or -1.51 eV/atom.", "Measured on CrO3 (Ama2): formation enthalpy -578 kJ/mol (298 K).", "Measured on CrO3 (Ama2): optical gap 2.0 eV.", "Measured on CrO3 (Ama2): optical gap 2.0 eV (crystalline).", "Measured on CrO3 (Ama2): volume 14.71 Å³/atom (diffraction)."], "structure": {"cell": {"a": 9.706, "b": 8.708, "c": 5.738, "beta": 110.39}, "sites": [["Cr", "8f", 0.2136, 0.0931, 0.2355], ["O", "8f", 0.1159, 0.3985, 0.6631], ["O", "8f", 0.1492, 0.0043, 0.4509], ["O", "8f", 0.1515, 0.2612, 0.1923]], "relaxed_in": "r²SCAN+rVV10", "before_relaxation": {"source": "a calculated one from the Alexandria database", "space_group": "C2/c", "cell": {"a": 10.602, "b": 9.868, "c": 5.823, "beta": 110.34}, "sites": [["Cr", "8f", 0.2199, 0.0843, 0.2387], ["O", "8f", 0.1208, 0.4094, 0.6607], ["O", "8f", 0.1618, 0.0018, 0.4536], ["O", "8f", 0.1618, 0.2351, 0.1984]]}}, "notes_on_the_results": {"notes": ["Through its 4 O, Cr shares corners with 2 Cr (Cr–O–Cr 141°).", "The strongest bonds, judged by their lengths, form chains, and the shortest contact between those is O–O at 2.76 Å.", "Another structure of this formula, one from the Materials Project in space group Ama2, lies 12 meV per atom below the crystal. That structure has a formation energy of −1.658 eV per atom and 13.7 Å³ per atom, and is listed with 8 atoms in its primitive cell. On its own mesh of k-points, that structure's gap is 2.3 eV in r²SCAN+rVV10.", "No lower state came from starting with parallel or opposed spins.", "The band gap is indirect, from Γ to a point near k = (0, 0.64, 0). The least direct gap lies at Γ. Here k is in the reciprocal axes of the conventional cell."]}, "run_times": {"relaxation_and_ground_state": ["The learned potential PET-OMat, first guess at the structure, which DFT may not use (16 atoms): 10 s on 4 vCPUs (AMD EPYC).", "r²SCAN+rVV10 single point, 2 runs (16 atoms): 8 s (32 k-points, light settings) and 22 s (36 k-points, spin-polarised) on 4 vCPUs (AMD EPYC).", "r²SCAN+rVV10 single point, 6 runs (spin-polarised, light settings): from 6 s (16 atoms, 80 k-points) to 17 s (32 atoms, 40 k-points) on 16 vCPUs (AMD EPYC), summing to 65 s.", "r²SCAN+rVV10 relaxation, 3 runs (16 atoms): from 7 s (45 k-points, 2 steps) to 14 s (36 k-points, 10 steps) on 16 vCPUs (AMD EPYC), summing to 30 s.", "r²SCAN+rVV10 single point with band energies, 2 runs (16 atoms, 45 k-points): 7 s (bands at 42 k-points) and 8 s (bands at 97 k-points) on 16 vCPUs (AMD EPYC).", "r²SCAN+rVV10 single point with band energies (16 atoms, 45 k-points, bands at 8 k-points): 9 s on 4 vCPUs (AMD EPYC).", "Together these used 33 vCPU-minutes."]}}